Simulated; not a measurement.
{"material": "amorphous Al₇₀Mg₂₄Hf₆ oxide", "nominal_atomic_percent": {"Al": 29.05, "Hf": 2.49, "Mg": 9.96, "O": 58.51}, "how_its_cells_were_made": "The learned potential PET-MAD-S 1.6 cooled 6 melts of about 100 atoms (starting temperature 3100 to 3600 K) at 68 to 78 K/ps, with its pressure corrected to DFT's, to 45% of their starting temperature, and then to 300 K in a few ps. VASP, in r²SCAN+rVV10 without spin, then relaxed each glass's atoms and volume at 0 K. Springs kept the hot anions from pairing. So fast a quench leaves more disorder than a real glass has, and the composition may really crystallise or unmix.", "cell": "Number 1 of 6. One cell's values scatter about the glass's.", "atoms_in_the_cell": {"Al": 30, "Hf": 2, "Mg": 10, "O": 59}, "structure": {"method": "A learned potential's quench, last relaxed in r²SCAN+rVV10 by our DFT code.", "cubic_cell_side_angstrom": 10.358, "positions_angstrom": {"Al": [[5.22, 4.4, 0.7], [2.01, 9.42, 4.95], [2.67, 2.77, 6.45], [1.04, 6.72, 3.09], [5.28, 3.6, 8.14], [7.6, 0.01, 1.44], [4.46, 9.86, 2.08], [5.28, 2.33, 3.32], [5.72, 6.65, 8.19], [3.2, 5.92, 7.57], [1.99, 8.37, 0.79], [2.36, 5.49, 0.38], [9.0, 5.56, 4.67], [0.34, 7.74, 6.05], [3.17, 4.72, 4.56], [6.81, 8.64, 3.68], [7.48, 0.69, 4.67], [0.69, 9.58, 8.17], [9.2, 8.35, 1.45], [7.72, 8.07, 6.21], [2.46, 2.57, 0.6], [2.64, 1.67, 3.86], [4.6, 7.59, 5.41], [7.82, 2.67, 9.87], [3.43, 1.01, 8.73], [0.75, 6.89, 8.58], [6.93, 7.16, 0.87], [4.55, 0.17, 6.26], [0.37, 1.91, 8.6], [9.62, 5.24, 0.1]], "Hf": [[7.99, 3.38, 2.53], [7.93, 0.83, 7.45]], "Mg": [[8.26, 7.88, 8.93], [0.91, 3.99, 2.77], [5.62, 1.69, 0.36], [6.25, 4.05, 5.1], [0.69, 4.67, 7.14], [10.19, 2.63, 5.29], [6.05, 9.59, 9.26], [8.27, 4.62, 7.5], [0.32, 0.95, 2.48], [4.28, 6.67, 2.57]], "O": [[0.77, 5.09, 0.96], [6.9, 2.35, 3.99], [2.84, 9.66, 1.48], [6.2, 0.67, 5.97], [4.24, 6.16, 4.54], [8.73, 1.46, 5.72], [2.93, 4.59, 6.4], [6.31, 7.71, 5.19], [6.11, 3.53, 9.75], [7.98, 9.08, 0.19], [3.76, 9.16, 5.32], [6.79, 1.25, 9.06], [4.5, 10.19, 8.01], [10.12, 5.57, 3.38], [3.46, 4.14, 0.63], [3.0, 6.95, 1.05], [1.88, 3.18, 4.66], [3.75, 1.57, 10.33], [7.57, 4.86, 3.89], [7.72, 7.77, 2.4], [1.42, 6.56, 6.9], [9.71, 2.68, 3.19], [5.09, 8.42, 2.92], [1.3, 7.84, 4.44], [9.35, 10.06, 1.98], [7.42, 9.2, 7.65], [9.13, 7.09, 5.52], [1.44, 0.38, 3.99], [5.72, 10.18, 0.84], [3.3, 1.31, 5.64], [4.37, 7.21, 7.14], [4.69, 5.23, 8.5], [6.87, 0.01, 3.09], [9.94, 5.45, 8.71], [1.94, 2.3, 2.24], [8.44, 4.06, 0.61], [6.53, 3.77, 6.96], [4.2, 1.01, 3.1], [2.17, 5.81, 9.03], [9.71, 0.39, 8.35], [3.86, 2.56, 7.85], [4.49, 3.53, 4.31], [6.12, 7.57, 9.64], [5.72, 3.15, 1.85], [8.06, 9.35, 4.95], [0.99, 2.73, 7.1], [1.32, 8.38, 9.49], [8.69, 6.75, 0.31], [0.54, 7.82, 1.75], [1.78, 0.61, 8.51], [1.11, 9.33, 6.44], [1.0, 2.63, 10.04], [5.77, 5.9, 1.36], [8.89, 2.78, 8.47], [7.35, 6.55, 7.49], [7.72, 1.75, 1.06], [9.5, 4.44, 5.94], [2.31, 5.44, 3.15], [9.93, 8.05, 7.84]]}}, "density": {"method": "The volume that VASP's r²SCAN+rVV10 gave after the learned potential's quench.", "known_error": "It was 4% from the measured density (root mean square) in 45 oxide glasses and dense films.", "g_per_cm3": 3.52}, "thermal_conductivity": {"method": "Calculated by the harmonic theory of Allen and Feldman, in r²SCAN+rVV10 without spin, by our plane-wave PAW DFT code. That relaxed the cell's atoms again at its volume, to 0.003 eV/Å, and found its force constants by perturbation theory, at 500 eV and Γ. They were interpolated to 4×4×4 wavevectors, with the long-ranged forces of the Born charges. A mode's diffusivity sums its couplings to the others by the heat flux, and we gave that sum's delta function a Gaussian's standard deviation of 1.4 meV, which is four spacings of the lower half of the modes. The modes have Bose–Einstein statistics, and the structure is frozen at every temperature. Anharmonicity, the long free paths of sound waves, any electrons' heat and a film's interfaces are left out.", "known_error": "It usually reads low, and it failed its check on films. For about 55 bulk oxide glasses at room temperature, it gave a median 0.8 of the measured value, and 0.65 to 1.1 for eight in ten. About a quarter of those were measured as diffusivities, which we multiplied by our own heat capacities. For 19 oxide and nitride films the median was 0.8 too, but that range was 0.5 to 1.6, and it predicted the changes between one laboratory's films no better than assuming none. In–Zn and In–Ga–Zn oxides read 0.45 to 0.75, and no oxide of Hf or Zr could be checked. Other temperatures are nearly unchecked, and the cold values can be much lower still, as Si₃N₄'s was at 100 K.", "at_300_k_w_per_m_k": 1.4, "along_x_y_and_z_at_300_k_w_per_m_k": [1.33, 1.48, 1.38], "by_temperature_w_per_m_k": {"100 K": 0.525, "150 K": 0.841, "200 K": 1.09, "250 K": 1.26, "300 K": 1.4, "400 K": 1.56, "500 K": 1.66, "600 K": 1.72}}, "dielectric_response": {"method": "Perturbation theory in r²SCAN+rVV10 by our DFT code, on a shifted 2×2×2 mesh, with the ions' part from the harmonic modes at Γ. One soft mode can dominate that part in a cell.", "known_error": "These weren't themselves checked against measurements. In 356 oxide cells both constants were a median 2% above those of a method in VASP, whose static constant erred by about 25% against measured oxides. That one was 1.6 to 1.8 times too high for five of nine films with much La or Zr, and only 0.4 to 0.6 of the four highest measured constants, those of Nb₂O₅, SrTa₂O₆, LaLuO₃ and a bismuth borate.", "electronic_dielectric_constant": 2.88, "static_dielectric_constant": 8.88, "mean_born_charges_e": {"Al": 2.71, "Hf": 4.4, "Mg": 2.04, "O": -1.87}}, "run_times": ["r²SCAN+rVV10 relaxation, perturbation theory with a field and Allen–Feldman sums in our DFT code (101 atoms): 387 s on 16 vCPUs (AMD EPYC)."]}